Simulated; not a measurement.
{"formula": "AgCuIn2S4", "space_group": "I-42m", "property": "point defect", "of": {"defect": "Cu on In's site"}, "method": {"name": "HSE06 supercell at one k-point, with the atoms held where r²SCAN left them after a search in PBEsol, and corrected for its size", "program": "VASP 6.6.1, with our DFT code for the band gap and the permittivities, and pydefect 0.10.1 for the correction"}, "notes": ["Charges from +2 to −4 were calculated, in a supercell of 48 atoms whose images lie 10.6 Å apart. There, at one mean-value k-point, away from Γ, VASP relaxed 22 defect structures with PBEsol, and then, with r²SCAN, the best at each charge that the defect held. A relaxation stops, often at its first step in the second functional, once it is predicted to gain under 4 meV more in the first or 8 meV in the second, and that gain is counted. One that runs out of steps may have up to 50 meV left. The size correction (after Kumagai and Oba) uses a static permittivity of 9.9 to 11.2 by axis, from our DFT code's perturbation theory with r²SCAN. That functional gives this crystal a direct gap of only 0.31 eV, so the permittivity is a rough one, from a coarse k-mesh that avoids the points of high symmetry.", "Each charge's spin was chosen at a k-point that splits degenerate levels, and in PBEsol unless another came close there, so a higher one may be the true one. Only the nearest neighbours are listed, so longer bonds may be left out.", "The remaining notes are on the crystal's structure and ground state.", "r²SCAN puts Cu's and Ag's filled d levels too high, so such a compound's gap is typically 0.6 to 1.1 eV too narrow, and can close."], "caution": "Some of these results are doubtful; see the notes after them.", "structure": {"cell": {"a": 5.681, "c": 11.296}, "sites": [["Ag", "2a", 0, 0, 0], ["Cu", "2b", 0, 0, 0.5], ["In", "4d", 0, 0.5, 0.25], ["S", "8i", 0.2316, 0.2316, 0.3803]], "relaxed_in": "r²SCAN", "starting_structure": "a calculated one from the Alexandria database"}, "values": {"host_band_gap_eV": 1.08, "stable_charges": [0, -1, -2], "transition_levels": [{"charges": "0/-1", "above_valence_band_eV": null, "below_conduction_band_eV": null}, {"charges": "-1/-2", "above_valence_band_eV": 0.99, "below_conduction_band_eV": 0.1}]}, "ground_state": {"method": "r²SCAN", "program": "our DFT code", "energy_above_hull_meV_per_atom": 6, "magnetic_order": "none"}, "notes_on_the_results": {"notes": ["VASP then ran HSE06 on six of the defect's structures and on the perfect cell, with the atoms held. Those are the states that were stable in r²SCAN or might become so, with any other spin that lay lowest in PBEsol but that neither of the two could hold, and the hybrid hasn't tested any other charge. The valence-band top is the perfect cell's highest level, moved by r²SCAN's step from its k-point to the true top, and the gap of 1.1 eV is HSE06's by our DFT code.", "A carrier is widely spread in the hybrid. In so small a cell its exchange with itself and the size correction then make its level too deep, so that isn't settled. In our tests such acceptors came out 0.15 to 0.35 eV deeper than measured.", "As the Fermi level rises through the gap, the defect's charge goes from 0 to −1, then −2. (0/−1) isn't settled, and came out 0.34 eV above the valence-band top and 0.74 eV below the conduction-band bottom. (−1/−2) lies 0.99 eV above the valence-band top and 0.10 eV below the conduction-band bottom. No positive state was found to be stable in the gap (though the crossing (+2/0) lies only 0.32 eV inside the valence band).", "Counting from the valence-band top, the study from r²SCAN's energies, in the same gap, has (0/−1) at 0.14 eV.", "At a charge of −2, it has 4 S at 2.30 to 2.33 Å, where In had 4 S at 2.49 Å. At a charge of −1, with one unpaired electron and 40% of the atoms' spin on one Cu, it has 4 S at 2.32 to 2.40 Å, where In had 4 S at 2.49 Å. At a charge of 0, with two unpaired electrons, it has 4 S at 2.29 to 2.32 Å, where In had 4 S at 2.49 Å.", "In HSE06 some of the charge is in a band at a charge of +1, so that state is left out.", "At a charge of 0 a carrier has a wide orbital, which in so small a cell gains up to 0.12 eV too much by exchange with itself, so it may be bound that much less.", "Where Cu has a partly filled d or f shell, its levels are less sure, since its structures and spins come from semilocal functionals, and a hybrid too can misplace such a shell. That near the conduction-band bottom, and at so high a charge, (−1/−2) may not lie in the gap at all, given the error of the correction for the cell's size."], "on_the_method": {"known_error": "This sort of defect wasn't checked systematically, but donors' levels deeper than 0.1 eV were 0.3 eV from measured ones on average, and anion vacancies' 0.5 eV."}}, "run_times": {"this_property": ["Our DFT code, r²SCAN single point (8 atoms, 75 k-points): 7 s on 4 vCPUs (AMD EPYC).", "Our DFT code, HSE06 single point (8 atoms, 75 k-points): 29 s on 16 vCPUs (AMD EPYC).", "Our DFT code, r²SCAN single point with band energies (8 atoms, 5×5×5 k-mesh, bands at 4 k-points): 8 s on 4 vCPUs (AMD EPYC).", "Our DFT code, r²SCAN DFPT permittivity and Born charges with their ground state (8 atoms, 75 k-points): 9.4 min on 4 vCPUs (AMD EPYC).", "Our DFT code, r²SCAN DFPT Γ-point phonons with their ground state (8 atoms, 75 k-points): 7.6 min on 16 vCPUs (AMD EPYC).", "pydefect, finite-size charge corrections, 32 runs: 1 to 5 s each on 4 vCPUs, summing to 69 s.", "Its runs, timed or not, include those on the perfect crystal, and the semilocal search for the defect's structures."]}}